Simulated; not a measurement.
{"formula": "Li3NbO4", "space_group": "I-43m", "property": "vacancy", "of": {"defect": "Li vacancy", "charge": 0}, "method": {"name": "r²SCAN supercell, relaxed in a fixed cell", "program": "dft", "known_error": "In 25 pure metals the vacancy's energy was 0.3 eV from the measured one on average and up to 1.1 eV off, and five vacancies other than O's in compounds with a gap were 0.2 to 1.1 eV too low; no alloy or metallic compound was checked, and of magnetic compounds only two oxides, whose O vacancies were 0.3 and 0.9 eV too high."}, "notes": ["It is in a supercell of 128 atoms that repeats every 11.9 Å.", "In the compound the chemical potential of Li is at most its element's, and wherever it is lower, the vacancy costs less by as much.", "This functional tends to spread holes that may really be localised, with a distortion and a deep level, and no starting structure was made to localise one.", "Only the neutral defect was calculated, though in a crystal with a gap a charged one may cost less.", "The remaining notes are on the crystal's structure and ground state.", "In a wide-gap oxide of Ti, V, Nb, Ta, Mo or W, the gap in r²SCAN is typically 0 to 15% below the measured edge of absorption, by our tests."], "values": {"formation_energy_with_its_atom_put_in_its_element_eV": 5.39, "the_same_with_no_atom_moved_eV": 5.75, "element_as": "bcc Li (space group Im-3m)", "change_of_net_moment_muB": 0.8}, "structure": {"cell": {"a": 8.397}, "sites": [["Li", "24g", 0.121, 0.121, 0.3938], ["Nb", "8c", 0.3594, 0.3594, 0.3594], ["O", "8c", 0.1134, 0.1134, 0.1134], ["O", "24g", 0.1229, 0.1229, 0.6373]], "relaxed_in": "r²SCAN", "starting_structure": "a measured one from the Crystallography Open Database"}, "ground_state": {"method": "r²SCAN", "program": "dft", "energy_above_hull_meV_per_atom": 0, "magnetic_order": "none"}, "notes_on_the_results": {"notes": ["Relaxing moves the nearest atoms: 6 O by 0.09 Å outwards on average.", "The crystal's gap in r²SCAN is 4.48 eV, and the vacancy leaves 1.0 holes in the valence band or near it.", "A learned potential (PET-OMat) gave DFT its first guess, and found no other low minimum by pushing the atoms around this vacancy."]}, "run_times": {"this_property": ["The learned potential PET-OMat, relaxations of a supercell with a vacancy (127 atoms, 1 defect position): 78 s on 16 vCPUs (Intel Xeon).", "r²SCAN relaxation in a fixed cell, 3 runs (2×2×2 k-mesh): from 2.7 min (128 atoms, 3 steps) to 6.4 min (127 atoms, spin-polarised, 3 steps) on 16 vCPUs (AMD EPYC), summing to 13 min.", "r²SCAN single point, 4 runs (127 atoms, spin-polarised): from 2.2 min (2×2×2 k-mesh) to 4.1 min (16 k-points) on 16 vCPUs, summing to 12 min.", "r²SCAN single point, 2 runs (32 atoms): 7 s (32 k-points) and 8 s (4×4×4 k-mesh) on 4 vCPUs (Intel Xeon).", "Together these used 6.9 vCPU-hours.", "Its runs, timed or not, include those on the perfect crystal, but not any shared ones behind its element's energy."]}}